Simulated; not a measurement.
{"formula": "NbRh3Sn2", "space_group": "Imma", "property": "electric field gradients and quadrupole couplings", "method": {"name": "r²SCAN", "program": "dft", "known_error": "In our tests on 74 crystals, 83 quadrupole couplings of various elements lay typically 10% from the measured ones, and within 25% four times in five, though small ones can be far off."}, "notes": ["The gradients are for atoms at rest. Vzz is the tensor's principal value of largest size. A coupling is the size of eQVzz/h, for the isotope's tabulated quadrupole moment Q (Stone, IAEA, INDC(NDS)-0833, 2021). A site's number counts its element's sites in the structure's order.", "Spin–orbit coupling is left out, which can move the gradients at and beside Sn. In our tests it moved some heavy elements' by next to nothing, and Bi's in Bi₂Se₃ by over half."], "caution": "Some of these results are doubtful; see the notes after them.", "values": {"sites": {"Nb": {"Vzz_1e21_V_per_m2": -1.41, "asymmetry": 0.19, "Vzz_axis": "along a", "isotope": "93Nb", "quadrupole_coupling_size_MHz": 10.9, "highest_NQR_line_MHz": 1.81}, "Rh1": {"Vzz_1e21_V_per_m2": 2.64, "asymmetry": 0.76}, "Rh2": {"Vzz_1e21_V_per_m2": 2.5, "asymmetry": 0.98}, "Sn1": {"Vzz_1e21_V_per_m2": 7.81, "asymmetry": 0.22}, "Sn2": {"Vzz_1e21_V_per_m2": 9.28, "asymmetry": 0.76}}}, "structure": {"cell": {"a": 4.236, "b": 7.223, "c": 12.888}, "sites": [["Nb", "4e", 0, 0.25, 0.1837], ["Rh", "4a", 0, 0, 0], ["Rh", "8h", 0, 0.0236, 0.671], ["Sn", "4e", 0, 0.25, 0.4744], ["Sn", "4e", 0, 0.25, 0.8424]], "relaxed_in": "r²SCAN", "starting_structure": "a calculated one from the Alexandria database"}, "ground_state": {"method": "r²SCAN", "program": "dft", "energy_above_hull_meV_per_atom": 121, "magnetic_order": "none"}, "notes_on_the_results": {"notes": ["By Löwdin's projections, Nb's d orbitals hold 4.23 electrons, and dxy + dx²−y² − (dxz + dyz)/2 − dz² is −0.25, with z along the axis of Vzz. These counts move charge from anions to cations, so they compare only between sites with like neighbours, and to about 0.03 electron. A positive imbalance makes Vzz more positive, but uneven p orbitals, which aren't counted, often outweigh it.", "At Rh1, Rh2, Sn1 and Sn2, a coarser mesh of k-points may change the gradient by up to a quarter, or by 0.04 × 10²¹ V/m² where it is small.", "Where the asymmetry is near 1, Vzz's sign and axis say little."]}, "run_times": {"this_property": ["r²SCAN single point with electric field gradients, 2 runs (12 atoms): 12 s (480 k-points) and 24 s (960 k-points) on 16 vCPUs (Intel Xeon).", "r²SCAN single point (12 atoms, 480 k-points): 21 s on 16 vCPUs (Intel Xeon).", "Together these used 15 vCPU-minutes."]}}